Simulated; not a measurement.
{"formula": "Bi2PdF8", "space_group": "C2/m", "property": "band gap", "method": {"name": "HSE06, without phonons or spin–orbit coupling", "program": "dft", "known_error": "In our one test on a magnet of a 4d or 5d metal HSE06's gap was about 2 eV wider than the measured one, and in 44 magnetic insulators of 3d metals it missed by 0.7 eV on average."}, "notes": ["Whether the gap is direct is judged in the zone of the magnetic cell, which is twice as large as the crystal's primitive cell and folds its bands.", "Excitations within a partly filled d shell can absorb light far below this gap.", "Spin–orbit coupling, which is left out, may change this gap.", "The remaining notes are on the crystal's structure and ground state.", "r²SCAN+rVV10 can choose the wrong magnetic order, or give one to a crystal that really has none."], "structure": {"cell": {"a": 13.576, "b": 3.68, "c": 5.846, "beta": 103.52}, "sites": [["Bi", "4i", 0.3288, 0, 0.3103], ["Pd", "2a", 0, 0, 0], ["F", "4i", 0.0964, 0, 0.5054], ["F", "4i", 0.1616, 0, 0.9831], ["F", "4i", 0.2907, 0, 0.6677], ["F", "4i", 0.4874, 0, 0.2095]], "relaxed_in": "r²SCAN+rVV10", "starting_structure": "a calculated one from the Alexandria database"}, "values": {"band_gap_eV": 3.74, "gap_type": "indirect", "least_direct_gap_eV": 3.83, "band_gap_with_spin_orbit_eV": null}, "ground_state": {"method": "r²SCAN+rVV10", "program": "dft", "energy_above_hull_meV_per_atom": 61, "band_gap_eV": 2.04, "band_gap_with_spin_orbit_eV": 1.99, "magnetic_order": "antiferromagnetic"}, "notes_on_the_results": {"notes": ["HSE06 with spin–orbit coupling isn't set up here for magnets. The change that the coupling makes in r²SCAN+rVV10 would leave a gap of 3.69 eV, but what it does to this partly filled shell there needn't hold in HSE06."]}, "run_times": {"this_property": ["HSE06 single point with band energies (22 atoms, 3×3×3 k-mesh, bands at 9 k-points, spin-polarised): 50 s on 16 vCPUs (AMD EPYC)."]}}